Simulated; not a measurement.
{"title": "F₂ breaking its F–F bond, on a free monolayer of WSe₂", "sort": "an etchant's dissociation", "process": "chemical etching, by neutral molecules or atoms in a vacuum, with no ions, light or solvent", "equation": "the surface + F₂(g) → 2 F (together on 1 Se)", "notation": "A star marks an atom that is bound to the rest of the solid, a dot a dangling bond, and (g) one molecule or atom in the gas.", "surface": "a free monolayer of WSe₂.", "molecules": ["F₂, fluorine"], "series": [{"series": "A molecule breaks one of its bonds on a bare surface (the surface: a free monolayer of WSe₂)", "what_changes": "the etchant", "here": "F₂"}, {"series": "A molecule breaks one of its bonds on a bare surface (the etchant: F₂)", "what_changes": "the surface and its site", "here": "a free monolayer of WSe₂"}], "method": {"slab": "The sheet has the bulk crystal's lattice, and one atom is held so that it can't drift. For this record DFT relaxed all but the 1 held atoms of the slab's 48 (W₁₆Se₃₂), in a periodic cell of 13.20 by 13.20 Å at 120° (1.51 nm²) that is 22.5 Å high.", "dft": "Plane-wave PAW DFT, with a cutoff of 570 eV (around which the plane waves fade out), a 2×2 mesh of k-points shifted from Γ by 0.5 and 0.5 of a step, Gaussian smearing of 0.01 eV and a dipole correction. Each gas is one molecule in a box, at the same cutoff. Structures were converged on r²SCAN+rVV10's own forces, to 0.03 eV/Å unless a doubt says otherwise, by our optimiser, in which a learned potential only chooses the next point. Each energy is then a single point with a search for lower electronic states, magnetic ones included. The values in HSE06-D3(BJ), rev-vdW-DF2, RPBE and ωB97M-V are such single points on r²SCAN+rVV10's structures, and not those methods' own minima or saddles. RPBE has no dispersion term, so can put a state that dispersion binds, as it does a large adsorbed molecule, far too high.", "search": "Paths were searched with the potential PET-MAD (PET-MAD-S 1.6, learned from r²SCAN without spin), with D3(BJ) added. From 2 choices of reacting atoms it relaxed 125 poses with the bonds half made, tried to climb from 22 of them to saddles, and drove the bonds from 10 other starts, and found 15 paths, repeats included. The choices were of these sorts: with only F drawn to Se; with F drawn to Se and F to Se. One of the lowest paths was then tried in DFT. A lower path, or another reaction altogether, may exist. Any barrier between the gas and the path's start wasn't searched for in DFT. Beside those counts, a second search from 37 new starts, with another learned potential, offered DFT two further paths. The lowest product was sought from poses of the whole gas, and then by 357 relaxations in another learned potential, with the fragments set down at random sites or as in like cases' products. DFT relaxed 4 of the forms that those searches gave. The times that are listed leave out those searches' runs on the potentials.", "zero_point_terms": "They are harmonic, from the vibrations of 6 atoms at and around the reacting bonds, with all the others held.", "warnings": "The optimiser's points go through the program's interface for dynamics, which can warn of a trajectory's energy whenever the search jumps to an unrelated structure. A real change of electronic state at a given structure shows against its single point, and is then listed as a doubt."}, "known_errors": ["This sort of step hasn't been checked against measurements. Where 17 saddles from the same search were set against experiments, mostly for small molecules on silicon and metals, r²SCAN+rVV10's energy from the gas was off by 0.38 eV on average (70% of their mean size), and too low in 16.", "In a random 44 steps with a whole barrier, a harder search from another seed moved that by a mean 0.04 eV (3%), and lowered no highest saddle by over 0.05 eV, but in two it found only a barrier 0.3 or 0.5 eV (5 or 48%) higher. Of eight with a partial or stray path, it lowered one by 1.05 eV (75% of those barriers' mean). Of 11 with no barrier, it gave a saddle in one. ", "Energies are electronic ones, extrapolated to no smearing, with no zero-point, thermal or entropy terms and no spin–orbit coupling. They hold for this slab and coverage, and the slab's size wasn't varied for this case."], "reacting_bonds": {"mechanism_searched": "One F–F bond parts. The halves were drawn towards open atoms of the surface, but are free to end anywhere, or to part further.", "site_and_mechanism": "with only F drawn to Se", "bonds_to_break": ["F49–F50"], "pairs_that_the_search_drew_together": ["Se33–F49"]}, "outcome": "No barrier was found along this path. DFT followed it downhill to the reacted state. It starts 0.08 eV below the reactants apart, with the gas's nearest atom 3.3 Å from one of the surface's.", "values": [{"quantity": "barrier from the path's start to its end", "definition": "No saddle was found, in r²SCAN+rVV10. The other methods didn't test that.", "eV": {"r²SCAN+rVV10": 0.0}}, {"quantity": "reaction energy", "definition": "The energy of the path's end less that of the reactants apart. It's negative where the step releases energy. The product is the minimum in which this path ends, and may not be the lowest.", "eV": {"r²SCAN+rVV10": -2.04, "HSE06-D3(BJ)": -1.8, "rev-vdW-DF2": -1.98, "RPBE": -1.39, "ωB97M-V": -1.68}, "agreement": "The slab's 4 methods with dispersion agree on the sign, and span 0.36 eV, or 18% of r²SCAN+rVV10's value. RPBE, without dispersion, has the same sign as r²SCAN+rVV10.", "zero_point_term_to_add_eV": {"r²SCAN+rVV10": 0.04}}], "notes": ["A separate search over sites and conformers found no product of this equation alone that lies more than 0.05 eV below this path's."], "states": {"about": "All of these are r²SCAN+rVV10's, unless a key names another method. An atom's number is its place in the cell, and a bonded neighbour is any atom within about 1.3 times the sum of the covalent radii, which at a saddle can be a mere contact. Energies count from the surface before the step, with any arriving gas far away. A slab's gap and edges are those of the whole thin slab at its k-points, surface states and underside included, so they aren't the material's own. Those points omit Γ, so they can overstate even the slab's gap, and serve only to compare states. Where a molecule has no bound empty level, its LUMO is a state of its box. The dipole is the whole cell's, and is positive where its positive end is on top.", "in_order": [{"state": "the surface before the step", "is": "a minimum", "bonded_neighbours_Å": {"Se33": "W21 2.53, W20 2.53, W17 2.53"}, "bader_charges_e": {"Se33": -0.59}, "gap_eV": {"r²SCAN+rVV10": 1.83, "HSE06-D3(BJ)": 2.18}, "band_edges_from_the_vacuum_eV": {"r²SCAN+rVV10": {"highest_filled": -5.4, "lowest_empty": -3.58}, "HSE06-D3(BJ)": {"highest_filled": -5.54, "lowest_empty": -3.36}}, "dipole_e_Å": 0.0}, {"state": "the arriving gas", "is": "a molecule of F₂", "lengths_Å": {"F49–F50": 1.4}, "bonded_neighbours_Å": {"F49": "F50 1.40", "F50": "F49 1.40"}, "bader_charges_e": {"F49": 0.0, "F50": 0.0}, "homo_lumo_gap_eV": {"r²SCAN+rVV10": 4.73, "HSE06-D3(BJ)": 7.19}}, {"state": "the path's start", "is": "no minimum, but the point from which DFT's free relaxation began, as the potential's search placed it", "energy_eV": -0.08, "lengths_Å": {"F49–F50": 1.41, "Se33–F49": 3.32}}, {"state": "the path's end", "is": "a minimum", "energy_eV": -2.04, "lengths_Å": {"F49–F50": 2.25, "Se33–F49": 1.84}, "bonded_neighbours_Å": {"Se33": "F49 1.84, F50 1.90, W20 2.51, W21 2.51, W17 2.56", "F49": "Se33 1.84", "F50": "Se33 1.90"}, "bader_charges_e": {"Se33": 0.39, "F49": -0.61, "F50": -0.63, "sum over the atoms from the gas": -1.24}, "gap_eV": {"r²SCAN+rVV10": 1.21, "HSE06-D3(BJ)": 1.65}, "dipole_e_Å": -0.34, "other_bonds_since_the_reactants": "Se33–F50 formed"}]}, "structures": {"about": "Positions in Å of the reacting groups and the atoms that hold them, with the vacuum along +z. The minima and saddles are r²SCAN+rVV10's. The slab is periodic in its plane, so two bonded atoms may be printed a cell apart.", "the path's start": "W17 0.00 1.91 7.67; W20 1.65 -0.95 7.67; W21 3.30 1.91 7.67; Se33 1.65 0.96 9.33; F49 1.61 0.97 12.65; F50 2.02 0.00 13.58", "the path's end": "W17 -0.07 1.94 7.57; W20 1.65 -1.01 7.61; W21 3.35 1.93 7.61; Se33 1.65 0.95 9.18; F49 0.76 1.46 10.72; F50 2.72 0.34 10.63"}, "run_times": ["search for the step's paths with the learned potential PET-MAD and D3(BJ) (50 atoms): 1,022 s on 16 vCPUs (AMD EPYC).", "starts for a second search with the learned potential PET-MAD and D3(BJ) (50 atoms): 94 s on 8 vCPUs (Intel Xeon).", "searches for saddles and their ends with a learned potential, and not DFT (50 atoms): 36 s on one shared H100.", "single points on a second search's paths with the learned potential PET-MAD and D3(BJ) (50 atoms): 17 s on 4 vCPUs (AMD EPYC).", "r²SCAN+rVV10 relaxation, with the learned potential PET-MAD choosing the steps, 7 runs (48 to 50 atoms): 111 to 1,507 s each on 16 vCPUs (AMD EPYC 9755, Intel Xeon, Intel Xeon 6975P-C).", "r²SCAN+rVV10 single point, with a search for lower electronic states, 9 runs (48 to 50 atoms): 441 to 925 s each on 16 vCPUs (AMD EPYC, AMD EPYC 9755, Intel Xeon).", "r²SCAN+rVV10 relaxation of a molecule in the DFT code, with the learned potential PET-MAD choosing the steps (2 atoms): 16 s on 8 vCPUs (AMD EPYC).", "r²SCAN+rVV10 single point of a molecule in the DFT code, with a search for lower electronic states (2 atoms): 18 s on 8 vCPUs (AMD EPYC).", "r²SCAN+rVV10 search for saddles and their ends in the DFT code, with the learned potential PET-MAD choosing the steps (50 atoms): 700 s on 16 vCPUs (AMD EPYC).", "rev-vdW-DF2 single point of a molecule in the DFT code, with a search for lower electronic states (2 atoms): 8 s on 8 vCPUs (AMD EPYC).", "RPBE single point of a molecule in the DFT code, with a search for lower electronic states (2 atoms): 5 s on 8 vCPUs (AMD EPYC).", "HSE06-D3(BJ) single point of a molecule in the DFT code, with a search for lower electronic states (2 atoms): 14 s on 8 vCPUs (AMD EPYC).", "ωB97M-V single point of a molecule in the DFT code, with a search for lower electronic states (2 atoms): 33 s on 8 vCPUs (AMD EPYC).", "rev-vdW-DF2 single point, with a search for lower electronic states, 2 runs (48 to 50 atoms): 131 to 193 s each on 16 vCPUs (AMD EPYC, AMD EPYC 9755).", "RPBE single point, with a search for lower electronic states, 2 runs (48 to 50 atoms): 81 to 164 s each on 16 vCPUs (AMD EPYC, AMD EPYC 9755).", "HSE06-D3(BJ) single point, with a search for lower electronic states, 2 runs (48 to 50 atoms): 1,297 to 2,020 s each on 16 vCPUs (Intel Xeon).", "ωB97M-V single point, with a search for lower electronic states, 2 runs (48 to 50 atoms): 8,041 to 13,929 s each on 16 vCPUs (Intel Xeon).", "r²SCAN+rVV10 force constants by finite differences in the DFT code, 2 runs (48 to 50 atoms): 497 to 1,370 s each on 16 vCPUs (Intel Xeon).", "r²SCAN+rVV10 force constants by finite differences in the DFT code (2 atoms): 20 s on 8 vCPUs (AMD EPYC)."]}